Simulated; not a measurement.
{"formula": "Rb2HgBrCl3", "space_group": "Immm", "property": "band gap", "method": {"name": "HSE06, without phonons or spin–orbit coupling, but for the values that name the coupling", "program": "dft", "known_error": "In our tests on 150 semiconductors to which it gave 1 to 4 eV, HSE06 missed the measured gap by 0.3 eV on average, and was up to about 1 eV too narrow in ionic ones."}, "notes": ["The change that spin–orbit coupling makes to the gap is from HSE06 made self-consistent with it.", "Coordinates of k are in the reciprocal axes of the conventional cell."], "values": {"band_gap_eV": 2.13, "gap_type": "indirect", "valence_top_at": "zone-boundary point k = (0.5, 0.5, 0)", "conduction_bottom_at": "Γ", "least_direct_gap_eV": 3.6, "least_direct_gap_at": "Γ", "band_gap_with_spin_orbit_eV": 2.08, "least_direct_gap_with_spin_orbit_eV": 3.54}, "structure": {"cell": {"a": 5.333, "b": 5.46, "c": 16.109}, "sites": [["Rb", "4i", 0, 0, 0.361], ["Hg", "2a", 0, 0, 0], ["Br", "2d", 0.5, 0, 0.5], ["Cl", "2b", 0, 0.5, 0.5], ["Cl", "4i", 0, 0, 0.1629]], "relaxed_in": "r²SCAN+rVV10", "starting_structure": "a calculated one from the Alexandria database"}, "ground_state": {"method": "r²SCAN+rVV10", "program": "dft", "energy_above_hull_meV_per_atom": 51, "band_gap_eV": 1.5, "band_gap_with_spin_orbit_eV": 1.46, "magnetic_order": "none"}, "run_times": {"this_property": ["HSE06 single point with band energies, 2 runs (7 atoms): 9 s (15 k-points, bands at 1 k-point) and 21 s (64 k-points, bands at 3 k-points) on 16 vCPUs (Intel Xeon).", "HSE06+SOC single point with band energies (7 atoms, 15 k-points, bands at 1 k-point): 40 s on 16 vCPUs (Intel Xeon).", "Together these used 19 vCPU-minutes."]}}